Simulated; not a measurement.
{"formula": "In2Ge2O7", "space_group": "Fd-3m", "property": "Bader charges", "method": {"name": "r²SCAN, with Bader's analysis of the density", "program": "our DFT code", "known_error": "In our tests on over 100 crystals, our DFT code's and VASP's mean charges of an element differed by 0.01 e in the median, and by about 0.3 e at most, in perchlorates, where our DFT code's match a calculation with all the electrons."}, "notes": ["A Bader charge is not an oxidation state: in a salt it's usually smaller, and in an alloy it also counts how the atoms share the space.", "Our own script averages the atoms' charges, and gives any maximum of the density on a bond between two like atoms of a non-metal or metalloid to those atoms.", "The remaining notes are on the crystal's structure and ground state.", "The gap of an oxide of Zn, Cd, In or tetravalent Sn in r²SCAN is often half the real one."], "structure": {"origin_choice": 2, "cell": {"a": 9.738}, "sites": [["In", "16c", 0, 0, 0], ["Ge", "16d", 0.5, 0.5, 0.5], ["O", "8a", 0.125, 0.125, 0.125], ["O", "48f", 0.4214, 0.125, 0.125]], "relaxed_in": "r²SCAN", "starting_structure": "a calculated one from the Materials Project"}, "values": {"mean_charges_e": {"In": 2.02, "Ge": 2.57, "O": -1.31}, "mean_basin_volumes_Å3": {"In": 11.5, "Ge": 6.0, "O": 11.5}}, "ground_state": {"method": "r²SCAN", "program": "our DFT code", "energy_above_hull_meV_per_atom": 0, "magnetic_order": "none"}, "run_times": {"this_property": ["Our DFT code, r²SCAN single point with Bader charges (22 atoms, 6×6×6 k-mesh): 14 s on 4 vCPUs (AMD EPYC)."]}}